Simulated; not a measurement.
{"formula": "ZnSe", "crystal": "ZnSe", "space_group": "F-43m", "property": "how much a point defect lowers the lattice thermal conductivity", "of": {"defect": "Fe between the atoms", "charge": 1, "unpaired_electrons": 3, "masses_amu": {"Fe": 55.8}, "1e20_per_cm3_as_percent_of_the_atoms": 0.23}, "series": ["Defects between the atoms in ZnSe, at a charge of +1, as scatterers of heat", "Fe between the atoms in ZnSe, at each charge, as a scatterer of heat", "Fe between the atoms in different crystals, at a charge of +1, as a scatterer of heat"], "method": {"programs": "VASP 6.6.1 for the forces, phono3py 4.13 for three-phonon scattering and the Boltzmann equation, FourPhonon 1.3 for four-phonon scattering, and our own scripts for the sum over the three lowest branches, isotope scattering (by Tamura's formula), relaxations, force constants and T-matrix", "steps": ["The defect's spin and starting structure were taken from a separate search of ours in VASP, among several structures. By that search's energies in r²SCAN, set against HSE06's band edges, this is its stable charge for Fermi levels from 0.95 to 2.38 eV above the valence-band top, in a gap of 2.42 eV.", "It was relaxed in r²SCAN in supercells of 64 and 216 sites, and from r²SCAN's structure in HSE06 and in PBEsol in 64, each at that method's own lattice constants, in a uniform background charge, with its spin held. Since one k-point can distort a defect in the small supercell, r²SCAN relaxed it there with 4 symmetric ones, and the force that one alone then leaves was taken out of the other two methods' relaxations. Its distances and stretching constants are given for the large supercell in r²SCAN, and for the small one in the other two. ", "In each of those, force constants were calculated for the guest and its first neighbours, and for any far-moved or spin-bearing atoms and their neighbours, by moves of ±0.02 Å, with symmetry used for equivalent atoms. HSE06 and PBEsol take the change from the small supercell to the large one from r²SCAN. Further out, to about 11 Å, the change in the force constants comes from the defect's strain and the pure crystal's third-order constants.", "Each phonon's rate of scattering is the T-matrix's, which holds to all orders for one defect in an endless crystal (after Mingo and others, 2010). It's averaged over the defect's orientations, multiplied by the concentration, and added to the phonon's other rates. A rate that is given for a frequency is a weighted mean over the phonons within about 12% of it, each scaled to it as the fourth power (or within about 20% and as the square, for the pure crystal's). So near a sharp resonance it can be far from the rate at that very frequency. Mass and bonds interfere, so their separate parts don't add up to the whole. A resonance here is a frequency at which one scattering channel's phase shift rises through an odd multiple of π/2, where that channel scatters as strongly as it can. It may be sharp or very broad, and is counted only if the shift goes on by at least 0.1π before it falls back. The shifts are found with the crystal's spectrum smoothed over about 0.2% of its highest frequency, so a resonance that needs a sharper feature of that spectrum, such as a flat band's edge, isn't counted. In 200 tests on coarser grids of frequencies and wavevectors, 96% gave the same result within 3%. In the others the lowest resonance moved by up to 60%, or was found on only one grid.", "The pure crystal was relaxed in each method, at 0 K and with no thermal expansion. HSE06's was relaxed in r²SCAN with the hybrid's change in the forces and stress added, as found in a supercell of 64 atoms.", "Its harmonic force constants come from moving each atom by ±0.02 Å, in r²SCAN in a supercell of 216 atoms. HSE06's and PBEsol's are those, plus the method's own difference from r²SCAN in 64 atoms. Each supercell has one k-point, away from Γ, and a cutoff of 420 eV. The dipoles' long-range part has VASP's Born charges in PBEsol, and the electronic permittivity in r²SCAN from our DFT code. It's multiplied by 1.04 in HSE06 and 0.86 in PBEsol, as fitted to their distant force constants.", "Its third- and fourth-order constants were fitted to the forces in small, randomly shaken supercells, in r²SCAN and in PBEsol. HSE06 has no fit of its own. It takes r²SCAN's, with the third order multiplied by 0.97, the ratio of the two methods' cubic forces in one shaken supercell.", "The conductivity is the lattice's alone, with three-phonon, four-phonon and natural isotope scattering, and is a mean over directions unless one is named. Relaxation times were summed over a mesh of 29,791 wavevectors, except in the three lowest branches, which our own script summed over 6,000 distinct ones that crowd towards Γ. There the three- and four-phonon rates are interpolated, with the three-phonon ones near Γ calculated on meshes two and four times as fine. For longer waves than were calculated, both are taken to fall as the square of the frequency. What the full solution of the Boltzmann equation adds to the relaxation times' result was taken from a mesh of 9,261 wavevectors, and the tunnelling between branches was added."], "known_error": "This method missed our pass mark against measurements at 300 K. For 11 impurities that give few free carriers, r²SCAN's added thermal resistivity is typically off by a factor of 1.6, either way, where the mark was 1.5. The worst three are off by 2.5 to 3, and the conductivity itself typically by 22%. Of 21 pairs of their samples that differ clearly, 15 are in the right order. A twelfth impurity gave no result. No interstitial is in that check. It's much worse for dopants that give free carriers. For five in Si, 3C-SiC and GaN, the measured added resistivity is typically four times r²SCAN's, and can be far more, probably because the carriers' own scattering is left out. So these values aren't those of a crystal with that many free carriers. The change in the force constants is cut off beyond the nearest atoms, in every method alike. Against r²SCAN's own forces for a frozen sound wave, on ten dopants, that put the bonds' part of the scattering off by about 10% in the middle of the acoustic band, and by a typical factor of 1.5 (2.7 at worst) at the lowest frequencies tested, either way. Against published calculations of 12 defects, r²SCAN's added resistivity is within 40% for nine. For three shallow dopants it's about two to four times smaller than theirs, which we haven't explained."}, "results": {"r²SCAN": {"mean_conductivity_at_300_K_without_free_carriers_W_per_m_K": {"pure": 18.6, "1e17 per cm³": 18.6, "1e18 per cm³": 18.5, "1e19 per cm³": 17.8, "1e20 per cm³": 13.8, "1e21 per cm³": 7.01}, "defects_per_cm3_that_lower_it_by": {"a tenth": 2.6e+19, "half": 4.4e+20}, "with_1e20_defects_per_cm3": {"fall_at_300_K_percent": 26, "added_thermal_resistivity_at_300_K_m_K_per_kW": 19, "conductivity_at_300_K_with_part_of_the_scattering_W_per_m_K": {"the change of the bonds alone, as if the guest had no mass": 14.4}, "other_conductivities_W_per_m_K": {"at 200 K": {"pure": 30.1, "with_defects": 19.9}, "at 400 K": {"pure": 13.2, "with_defects": 10.5}, "at 600 K": {"pure": 8.05, "with_defects": 6.95}, "with boundaries that limit free paths to 20 nm, at 300 K": {"pure": 4.23, "with_defects": 3.47}, "with boundaries that limit free paths to 100 nm, at 300 K": {"pure": 8.59, "with_defects": 6.37}, "with boundaries that limit free paths to 1000 nm, at 300 K": {"pure": 14.4, "with_defects": 10.2}}, "below_which_half_of_the_heat_is_carried_by_relaxation_times_at_300_K": {"frequency_THz": {"pure": 1.4}, "free_path_nm": {"pure": 110}}, "mean_scattering_rates_of_phonons_at_300_K_per_ns": {"0.5 THz": {"by_the_defects": 0.08, "by_their_bonds_alone": 0.063, "in_the_pure_crystal": 4.4}, "1 THz": {"by_the_defects": 2.8, "by_their_bonds_alone": 1.9, "in_the_pure_crystal": 9.2}, "1.5 THz": {"by_the_defects": 55, "by_their_bonds_alone": 26, "in_the_pure_crystal": 32}, "2 THz": {"by_the_defects": 51, "by_their_bonds_alone": 44, "in_the_pure_crystal": 72}}}, "lowest_resonance": {"frequency_THz": 3.0}, "the_guest's_neighbours": [{"to": "3 Zn", "distance_Å": 2.6, "stretching_constant_eV_per_Å2": 2.3}, {"to": "1 Zn", "distance_Å": 2.65, "stretching_constant_eV_per_Å2": 2.2}, {"to": "3 Se", "distance_Å": 2.75, "stretching_constant_eV_per_Å2": 0.7}, {"to": "3 Se", "distance_Å": 2.89, "stretching_constant_eV_per_Å2": 0.7}], "principal_stiffnesses_against_moving_that_atom_alone_eV_per_Å2": {"Fe": [2.6, 2.6, 3.8]}}, "HSE06": {"mean_conductivity_at_300_K_without_free_carriers_W_per_m_K": {"pure": 17.9, "1e17 per cm³": 17.9, "1e18 per cm³": 17.8, "1e19 per cm³": 17.3, "1e20 per cm³": 14.1, "1e21 per cm³": 7.51}, "defects_per_cm3_that_lower_it_by": {"a tenth": 3.7e+19, "half": 6e+20}, "with_1e20_defects_per_cm3": {"fall_at_300_K_percent": 21, "added_thermal_resistivity_at_300_K_m_K_per_kW": 15, "conductivity_at_300_K_with_part_of_the_scattering_W_per_m_K": {"the change of the bonds alone, as if the guest had no mass": 14.7}, "other_conductivities_W_per_m_K": {"at 200 K": {"pure": 29.0, "with_defects": 20.8}, "at 400 K": {"pure": 12.7, "with_defects": 10.7}, "at 600 K": {"pure": 7.69, "with_defects": 6.9}, "with boundaries that limit free paths to 20 nm, at 300 K": {"pure": 4.2, "with_defects": 3.55}, "with boundaries that limit free paths to 100 nm, at 300 K": {"pure": 8.48, "with_defects": 6.64}, "with boundaries that limit free paths to 1000 nm, at 300 K": {"pure": 14.0, "with_defects": 10.7}}, "below_which_half_of_the_heat_is_carried_by_relaxation_times_at_300_K": {"frequency_THz": {"pure": 1.5}, "free_path_nm": {"pure": 100}}, "mean_scattering_rates_of_phonons_at_300_K_per_ns": {"0.5 THz": {"by_the_defects": 0.056, "by_their_bonds_alone": 0.039, "in_the_pure_crystal": 4.5}, "1 THz": {"by_the_defects": 1.6, "by_their_bonds_alone": 1.0, "in_the_pure_crystal": 9.8}, "1.5 THz": {"by_the_defects": 22, "by_their_bonds_alone": 12, "in_the_pure_crystal": 32}, "2 THz": {"by_the_defects": 44, "by_their_bonds_alone": 35, "in_the_pure_crystal": 69}}}, "lowest_resonance": {"frequency_THz": 3.0}, "the_guest's_neighbours": [{"to": "3 Zn", "distance_Å": 2.63, "stretching_constant_eV_per_Å2": 2.2}, {"to": "1 Zn", "distance_Å": 2.68, "stretching_constant_eV_per_Å2": 2.2}, {"to": "3 Se", "distance_Å": 2.78, "stretching_constant_eV_per_Å2": 0.7}, {"to": "3 Se", "distance_Å": 2.87, "stretching_constant_eV_per_Å2": 0.8}], "principal_stiffnesses_against_moving_that_atom_alone_eV_per_Å2": {"Fe": [2.6, 2.6, 3.6]}}, "PBEsol": {"mean_conductivity_at_300_K_without_free_carriers_W_per_m_K": {"pure": 18.7, "1e17 per cm³": 18.7, "1e18 per cm³": 18.5, "1e19 per cm³": 17.3, "1e20 per cm³": 12.8, "1e21 per cm³": 6.34}, "defects_per_cm3_that_lower_it_by": {"a tenth": 1.5e+19, "half": 3.2e+20}, "with_1e20_defects_per_cm3": {"fall_at_300_K_percent": 31, "added_thermal_resistivity_at_300_K_m_K_per_kW": 24, "conductivity_at_300_K_with_part_of_the_scattering_W_per_m_K": {"the change of the bonds alone, as if the guest had no mass": 13.2}, "other_conductivities_W_per_m_K": {"at 200 K": {"pure": 30.5, "with_defects": 18.4}, "at 400 K": {"pure": 13.2, "with_defects": 9.8}, "at 600 K": {"pure": 7.96, "with_defects": 6.51}, "with boundaries that limit free paths to 20 nm, at 300 K": {"pure": 3.87, "with_defects": 3.17}, "with boundaries that limit free paths to 100 nm, at 300 K": {"pure": 7.84, "with_defects": 5.68}, "with boundaries that limit free paths to 1000 nm, at 300 K": {"pure": 13.8, "with_defects": 9.07}}, "below_which_half_of_the_heat_is_carried_by_relaxation_times_at_300_K": {"frequency_THz": {"pure": 1.2}, "free_path_nm": {"pure": 190}}, "mean_scattering_rates_of_phonons_at_300_K_per_ns": {"0.5 THz": {"by_the_defects": 0.21, "by_their_bonds_alone": 0.19, "in_the_pure_crystal": 3.9}, "1 THz": {"by_the_defects": 11, "by_their_bonds_alone": 8.1, "in_the_pure_crystal": 8.0}, "1.5 THz": {"by_the_defects": 66, "by_their_bonds_alone": 58, "in_the_pure_crystal": 42}, "2 THz": {"by_the_defects": 49, "by_their_bonds_alone": 47, "in_the_pure_crystal": 100}}}, "lowest_resonance": {"frequency_THz": 1.4}, "the_guest's_neighbours": [{"to": "3 Zn", "distance_Å": 2.58, "stretching_constant_eV_per_Å2": 2.5}, {"to": "1 Zn", "distance_Å": 2.63, "stretching_constant_eV_per_Å2": 2.3}, {"to": "3 Se", "distance_Å": 2.72, "stretching_constant_eV_per_Å2": 0.6}, {"to": "3 Se", "distance_Å": 2.87, "stretching_constant_eV_per_Å2": 0.5}], "principal_stiffnesses_against_moving_that_atom_alone_eV_per_Å2": {"Fe": [2.6, 2.6, 3.6]}}}, "agreement": "At 300 K, 1e20 of these defects per cm³ lower the mean conductivity by 26% in r²SCAN, 21% in HSE06 and 31% in PBEsol. So the methods roughly agree on the added resistivity, whose largest value is 1.66 times the smallest. The lowest resonance is at 3.0 THz in r²SCAN, 3.0 THz in HSE06 and 1.4 THz in PBEsol.", "structure": {"host": {"cell_in_Å": {"r²SCAN": {"a": 5.667}, "HSE06": {"a": 5.701}, "PBEsol": {"a": 5.64}}, "sites_in_r²SCAN": [["Zn", "4a", 0.0, 0.0, 0.0], ["Se", "4c", 0.25, 0.25, 0.25]], "starting_structure": "a measured one from the Crystallography Open Database"}, "the_guest's_place_in_r²SCAN_as_fractions_of_the_cell": [0.256, 0.244, 0.745], "nearby_atoms_in_r²SCAN_in_Å_from_the_guest_with_x_along_a_and_y_in_the_plane_of_a_and_b": [["Fe", 0.0, 0.0, 0.0], ["Zn", -1.54, -1.42, 1.54], ["Zn", 1.42, 1.54, 1.54], ["Zn", -1.54, 1.54, -1.43], ["Zn", 1.53, -1.53, -1.53], ["Se", -0.01, -2.75, 0.01], ["Se", 2.75, 0.02, 0.01], ["Se", -0.01, 0.02, -2.76], ["Se", -0.03, 0.03, 2.88], ["Se", -2.88, 0.03, 0.03], ["Se", -0.03, 2.89, 0.03]]}, "notes": {"on all the methods": ["These values are for this defect alone, spread at random, with no clusters or precipitates. The higher concentrations may be far more than the crystal can dissolve.", "A charged defect comes with free carriers or with other defects that balance its charge, and their own scattering is left out, as is any heat that carriers conduct. For a shallow dopant, the free carriers can scatter more than the dopant does.", "The charge's pull on the ions is included only within the supercell. In 16 tests in r²SCAN, carrying it on to 11 Å by Coulomb's law typically raised the added resistivity by about 10% (from −4 to +21%), so it's probably a little low here, unless other charges screen that pull. The rates at the lowest frequencies typically rose by half, and at most nearly threefold, while some others fell. In 56 more tests it moved the lowest resonance by over 10% in about a tenth, and at most by a factor of two.", "Scattering by the defect's spin, or by its hopping between equivalent distortions, is left out.", "Spin–orbit coupling is left out.", "In r²SCAN, the added resistivity at 1e20 per cm³ changes by 1.8% without the finest mesh of wavevectors, by relaxation times.", "The pure crystal's own force constants and scattering rates were calculated once beforehand, in 722 core-hours, which the runs below leave out.", "VASP prints its BRMIX warning once in a charged cell's first, rough run, since that starts from neutral atoms' density. That one is harmless."]}, "run_times": ["r²SCAN relaxation in VASP, 6 runs (65 to 217 atoms): 301 to 13,402 s each on 32 vCPUs (AMD EPYC, Intel Xeon).", "r²SCAN force constants in VASP, 8 runs (65 to 217 atoms): 1,170 to 24,855 s each on 32 vCPUs (AMD EPYC, Intel Xeon).", "the change in the force constants, and the supercell's stability, 8 runs: 1 to 3 s each on 4 vCPUs (AMD EPYC, Intel Xeon).", "the T-matrix, and the Boltzmann equation in phono3py, 3 runs: 309 to 371 s each on 16 vCPUs (AMD EPYC, Intel Xeon).", "the scattering's phase shifts, for any resonances, 3 runs: 86 to 106 s each on 16 vCPUs (AMD EPYC, Intel Xeon).", "HSE06 relaxation in VASP (65 atoms): 10,544 s on 32 vCPUs (Intel Xeon).", "HSE06 single point, with the orbitals' phases, in VASP (65 atoms): 6,989 s on 32 vCPUs (Intel Xeon).", "HSE06 force constants in VASP, 5 runs (65 atoms): 16,064 to 20,722 s each on 32 vCPUs (Intel Xeon).", "PBEsol relaxation in VASP (65 atoms): 369 s on 16 vCPUs (AMD EPYC).", "PBEsol force constants in VASP, 2 runs (65 atoms): 1,518 to 1,653 s each on 16 vCPUs (AMD EPYC, Intel Xeon)."]}